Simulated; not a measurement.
{"material": "amorphous Zn₆₆In₂₉Si₅ oxide", "nominal_atomic_percent": {"In": 13.21, "O": 54.44, "Si": 2.28, "Zn": 30.07}, "how_its_cells_were_made": "The learned potential PET-MAD-S 1.6 cooled 6 melts of about 101 atoms (starting temperature 2700 to 3200 K) at 60 to 210 K/ps, with its pressure corrected to DFT's, to 45% of their starting temperature, and then to 300 K in a few ps. VASP, in r²SCAN+rVV10 without spin, then relaxed each glass's atoms and volume at 0 K. Springs kept the hot anions from pairing. So fast a quench leaves more disorder than a real glass has, and the composition may really crystallise or unmix.", "cell": "Number 2 of 6. One cell's values scatter about the glass's.", "atoms_in_the_cell": {"In": 12, "O": 53, "Si": 3, "Zn": 29}, "structure": {"method": "A learned potential's quench, last relaxed in r²SCAN+rVV10 by our DFT code.", "cubic_cell_side_angstrom": 10.65, "positions_angstrom": {"In": [[0.71, 9.04, 2.83], [0.22, 1.86, 2.18], [2.39, 6.81, 4.22], [9.07, 9.19, 6.0], [8.38, 1.76, 0.16], [0.98, 3.73, 4.63], [3.89, 7.05, 1.14], [3.32, 1.55, 4.68], [7.48, 9.2, 8.92], [6.1, 1.95, 2.5], [4.76, 8.62, 6.54], [3.51, 9.35, 9.5]], "O": [[8.79, 5.55, 0.44], [1.97, 7.47, 2.11], [9.51, 10.31, 4.34], [8.88, 7.19, 5.51], [1.74, 10.32, 10.17], [9.85, 2.97, 3.7], [5.6, 5.0, 4.89], [3.61, 6.84, 6.07], [9.49, 8.16, 2.45], [7.18, 2.3, 4.26], [0.36, 4.4, 6.57], [1.9, 2.81, 2.91], [5.45, 8.52, 8.6], [0.75, 7.21, 7.38], [9.4, 1.81, 6.52], [8.75, 0.27, 9.38], [1.03, 2.31, 8.53], [8.64, 3.73, 9.11], [4.27, 0.82, 8.96], [3.13, 4.96, 8.16], [6.02, 5.46, 7.76], [7.37, 3.14, 1.38], [4.25, 9.23, 0.91], [6.08, 8.37, 4.93], [10.56, 9.97, 7.4], [6.78, 10.45, 2.7], [1.51, 0.18, 2.48], [2.98, 4.75, 4.39], [5.55, 5.97, 0.22], [6.07, 1.0, 0.28], [8.07, 4.45, 5.92], [3.48, 1.86, 0.51], [10.51, 8.02, 10.28], [7.33, 8.51, 0.22], [4.4, 0.82, 3.1], [2.77, 5.17, 0.67], [0.22, 5.24, 9.56], [8.15, 7.22, 8.37], [4.5, 6.41, 3.09], [4.59, 0.01, 5.75], [7.66, 5.72, 3.06], [10.14, 3.11, 0.48], [9.41, 0.58, 1.52], [6.62, 2.23, 7.55], [1.41, 8.56, 4.72], [5.2, 3.27, 9.79], [2.93, 7.34, 9.84], [7.44, 9.95, 6.99], [1.5, 1.81, 5.47], [4.4, 2.86, 6.01], [2.97, 9.08, 7.53], [4.78, 3.73, 2.63], [0.42, 5.8, 4.14]], "Si": [[4.83, 1.76, 10.18], [9.64, 4.41, 10.28], [4.47, 4.87, 3.73]], "Zn": [[10.64, 9.86, 9.48], [3.2, 0.1, 1.67], [0.55, 1.2, 7.01], [1.32, 6.67, 0.18], [6.19, 6.77, 9.24], [8.93, 7.52, 0.67], [4.91, 1.33, 7.17], [9.36, 6.58, 3.58], [4.04, 4.87, 9.86], [3.02, 3.56, 1.62], [8.1, 1.04, 7.64], [1.42, 4.13, 8.2], [6.11, 9.7, 1.06], [8.21, 4.03, 3.9], [8.95, 1.48, 4.68], [4.33, 4.94, 6.59], [8.59, 9.91, 2.67], [2.63, 6.89, 7.89], [6.68, 3.84, 8.62], [5.69, 10.15, 4.23], [10.57, 6.21, 6.0], [9.32, 3.62, 7.14], [1.36, 9.0, 6.57], [2.07, 1.46, 9.73], [10.05, 6.96, 8.7], [7.0, 5.05, 1.23], [6.4, 3.24, 5.79], [7.63, 6.14, 6.75], [6.39, 6.74, 4.11]]}}, "density": {"method": "The volume that VASP's r²SCAN+rVV10 gave after the learned potential's quench.", "known_error": "It was 4% from the measured density (root mean square) in 45 oxide glasses and dense films.", "g_per_cm3": 5.78}, "thermal_conductivity": {"method": "Calculated by the harmonic theory of Allen and Feldman, in r²SCAN+rVV10 without spin, by our plane-wave PAW DFT code. That relaxed the cell's atoms again at its volume, to 0.003 eV/Å, and found its force constants by perturbation theory, at 500 eV and Γ. They were interpolated to 4×4×4 wavevectors, with the long-ranged forces of the Born charges. A mode's diffusivity sums its couplings to the others by the heat flux, and we gave that sum's delta function a Gaussian's standard deviation of 1 meV, which is four spacings of the lower half of the modes. The modes have Bose–Einstein statistics, and the structure is frozen at every temperature. Anharmonicity, the long free paths of sound waves, any electrons' heat and a film's interfaces are left out.", "known_error": "It usually reads low, and it failed its check on films. For about 55 bulk oxide glasses at room temperature, it gave a median 0.8 of the measured value, and 0.65 to 1.1 for eight in ten. About a quarter of those were measured as diffusivities, which we multiplied by our own heat capacities. For 19 oxide and nitride films the median was 0.8 too, but that range was 0.5 to 1.6, and it predicted the changes between one laboratory's films no better than assuming none. In–Zn and In–Ga–Zn oxides read 0.45 to 0.75, and no oxide of Hf or Zr could be checked. Other temperatures are nearly unchecked, and the cold values can be much lower still, as Si₃N₄'s was at 100 K.", "at_300_k_w_per_m_k": 0.706, "along_x_y_and_z_at_300_k_w_per_m_k": [0.683, 0.725, 0.709], "by_temperature_w_per_m_k": {"100 K": 0.435, "150 K": 0.548, "200 K": 0.622, "250 K": 0.672, "300 K": 0.706, "400 K": 0.746, "500 K": 0.768, "600 K": 0.781}}, "dielectric_response": {"method": "Perturbation theory in r²SCAN+rVV10 by our DFT code, on a shifted 2×2×2 mesh, with the ions' part from the harmonic modes at Γ. One soft mode can dominate that part in a cell.", "known_error": "These weren't themselves checked against measurements. In 356 oxide cells both constants were a median 2% above those of a method in VASP, whose static constant erred by about 25% against measured oxides. That one was 1.6 to 1.8 times too high for five of nine films with much La or Zr, and only 0.4 to 0.6 of the four highest measured constants, those of Nb₂O₅, SrTa₂O₆, LaLuO₃ and a bismuth borate.", "electronic_dielectric_constant": 4.18, "static_dielectric_constant": 12.8, "mean_born_charges_e": {"In": 3.16, "O": -2.05, "Si": 3.21, "Zn": 2.1}}, "notes_on_the_results": {"remarks": ["1 of the 6 melts showed Bragg peaks at first, and ended amorphous only when cooled again, faster."]}, "run_times": ["r²SCAN+rVV10 relaxation, perturbation theory with a field and Allen–Feldman sums in our DFT code (97 atoms): 565 s on 16 vCPUs (AMD EPYC)."]}